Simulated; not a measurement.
{"material": "amorphous SiO₂/largely crystalline HfO₂ with an oxide layer of 50% Ga and 50% Mo", "family": "dipole layers between amorphous silica and largely crystalline hafnia", "design": {"dopant": "Ga", "codopant": "Mo", "share": 50}, "added_cations_1e14_per_cm2": {"Ga": 3.63, "Mo": 3.63}, "method": "Learned potentials made this structure. NEP89 quenched the two films, and PET-MAD relaxed them, and then, with every mass set to 25 u, melted the middle of the stack at 5000 K, held it at 3200 K for 4.5 ps, cooled it to 1400 K in 9 ps and then to 100 K, and relaxed it. r²SCAN at 500 eV (PAW, Γ point, dipole correction) then relaxed it for up to 12 steps, towards 0.12 eV/Å. Atoms tagged 0 stayed where the potentials put them, and those tagged 2 moved as one body. The undoped stacks' and crystalline oxides' values were calculated beforehand in the DFT code, with the same PAW files. A threshold shift is the vacuum step of a blank, which is the same stack with a layer of HfO₂, less this stack's.", "check_against_measurements": "This method missed its check: for six elements, differences between mean shifts were 0.32 V off, where 0.25 was allowed and predicting no change gives 0.44. That supports a large change's direction, and not its size. The other quantities are unchecked. No measured shift was compared for Ga. No measured shift was compared for Mo.", "limits": "There is no silicon channel, gate metal or fixed charge, and the layer was put at the interface by hand. The potentials have no explicit long-range electrostatics. PET-MAD's energies favour large dipoles more than r²SCAN's do, so it probably exaggerates differences between layers. The slab's free faces can set its gap. The melt's height is fixed by an assumed volume for each oxide, which the added thickness mostly repeats.", "note": "This is one small glass. Its step scatters from glass to glass by 0.6 to 1.2 V, depending on the layer, so only the mean of many is a prediction. A state's shares are as the DFT code divides it among the atoms, and another division would give other shares.", "zero_of_the_shifts": "The blank only adds HfO₂ to HfO₂, which should shift nothing, yet its vacuum step lies 0.26 ± 0.05 V from that of the stack with no layer, for an unknown cause. So the zero of these shifts is unsure by about that much, and those from the blank were mostly more negative than the measured ones.", "threshold_shift_of_all_cells_V": {"mean": -0.004, "standard_error": 0.075, "cells": 128, "mean_from_the_stack_with_no_layer": 0.261}, "r2SCAN": {"vacuum_step_hafnia_less_silica_eV": -0.601, "slab_gap_eV": 2.352, "highest_filled_state_shares": {"O": 0.95, "Si": 0.0, "Hf": 0.04, "Mo": 0.0, "Ga": 0.0}, "lowest_empty_state_shares": {"O": 0.39, "Si": 0.02, "Hf": 0.0, "Mo": 0.59, "Ga": 0.0}, "threshold_shift_V": -0.861, "largest_force_left_eV_per_angstrom": 0.064, "dopants": {"Ga": {"effective_coordination_number": 4.12, "oxygen_bond_angstrom": 1.875, "share_of_its_oxygens_on_Si": 0.07, "share_of_its_oxygens_on_Hf": 0.67}, "Mo": {"effective_coordination_number": 3.87, "oxygen_bond_angstrom": 1.773, "share_of_its_oxygens_on_Si": 0.31, "share_of_its_oxygens_on_Hf": 0.19}}, "Si_O_Si_bridges": 45, "oxygens_on_one_Si": 6, "O_O_bonds": 0}, "structure_from_the_learned_potentials": {"cell_angstrom": [10.5, 10.5, 30.0], "elements": "O Si O O O O O O O O O O O Si Si Si O O Si Si O O O O Si Si O Si Si O Si O Si O O O O Si O Si Si O O O Si O O O O O Si O O O O O O O Si O Si O Si O O Si Si Si Si O O O Hf O O Hf Hf O O O O O O O O O O O O Hf O O O Hf O Hf O O O O O O Hf O Hf O O Hf Hf Hf O O Hf O O O Hf Hf O O O O Hf O Hf Hf O Hf O Hf O Hf O O Hf Hf O O O Hf O O O Hf Mo O O Ga O O O O Mo Ga O O Ga O Mo O O O O Ga O Mo O O O O", "tags": "01100111000100001100110111110001100100111000001010010110000111100011001111121122222111212221111211212221112211212222112211212122112221122211121211111111111111111111111111", "positions_angstrom": [[9.02, 7.674, 6.242], [8.229, 7.777, 12.266], [3.474, 7.568, 10.762], [6.569, 7.898, 8.852], [5.704, 0.952, 7.894], [3.676, 9.426, 14.258], [7.485, 6.416, 12.689], [2.612, 1.484, 10.165], [7.184, 9.766, 6.304], [5.627, 4.313, 5.676], [6.888, 3.154, 7.561], [1.309, 3.008, 11.717], [9.786, 10.264, 6.202], [10.114, 6.482, 6.58], [3.222, 9.884, 6.522], [6.782, 3.162, 5.932], [9.706, 7.711, 12.91], [1.779, 4.142, 16.059], [4.653, 4.762, 6.942], [9.652, 3.538, 6.217], [5.805, 6.321, 10.592], [0.954, 7.252, 10.938], [3.261, 10.345, 8.074], [5.672, 2.926, 9.972], [6.15, 5.695, 13.246], [2.089, 7.857, 9.945], [1.846, 9.455, 9.913], [0.546, 6.929, 12.47], [9.175, 4.836, 8.839], [6.327, 1.685, 5.442], [5.993, 0.391, 6.37], [6.98, 10.046, 10.329], [4.105, 0.352, 13.502], [0.166, 2.249, 6.075], [3.303, 5.57, 6.517], [0.373, 5.319, 12.533], [5.41, 5.811, 7.908], [2.508, 6.942, 6.934], [5.09, 10.379, 12.274], [4.98, 3.673, 11.279], [7.71, 8.82, 9.526], [2.224, 7.022, 8.527], [3.272, 8.268, 6.442], [9.987, 6.098, 8.172], [8.67, 9.215, 6.733], [1.891, 0.118, 5.901], [8.455, 7.924, 10.66], [4.352, 3.371, 7.778], [7.346, 1.193, 12.34], [10.084, 5.055, 5.77], [0.534, 0.724, 6.604], [10.056, 4.46, 10.145], [1.067, 7.062, 6.223], [2.65, 0.816, 12.841], [6.01, 4.253, 12.43], [8.748, 9.251, 8.354], [8.274, 3.358, 5.361], [9.363, 3.619, 7.8], [5.638, 2.512, 8.367], [4.023, 2.624, 12.014], [6.659, 10.273, 11.911], [4.757, 6.498, 12.863], [0.052, 4.029, 11.613], [4.597, 10.316, 5.802], [0.81, 0.624, 8.234], [6.348, 6.304, 9.108], [2.567, 1.996, 11.715], [4.357, 6.362, 11.294], [2.168, 0.381, 9.124], [7.698, 5.417, 9.103], [7.359, 9.062, 12.747], [3.874, 4.853, 10.909], [8.9, 10.06, 20.528], [0.211, 3.464, 20.942], [7.226, 8.723, 20.919], [1.97, 0.642, 24.207], [1.81, 10.028, 20.429], [0.116, 0.772, 20.801], [3.718, 7.041, 24.638], [3.718, 9.848, 24.579], [7.217, 9.85, 24.587], [7.22, 1.791, 24.637], [3.719, 4.599, 24.584], [7.275, 0.755, 20.803], [7.179, 3.534, 21.006], [6.768, 1.819, 17.145], [8.959, 4.645, 22.631], [0.994, 0.341, 18.512], [8.968, 7.366, 22.823], [8.968, 0.644, 24.209], [5.467, 9.893, 22.625], [8.108, 2.261, 14.818], [0.197, 8.672, 20.945], [5.456, 9.931, 20.503], [10.066, 2.471, 16.995], [1.969, 5.893, 24.211], [9.023, 10.331, 16.103], [3.694, 1.7, 17.254], [8.958, 9.894, 22.625], [2.004, 8.551, 19.005], [7.217, 4.601, 24.592], [5.468, 4.645, 22.63], [5.47, 0.644, 24.21], [10.479, 7.666, 17.194], [5.519, 4.802, 20.535], [2.007, 6.04, 18.987], [3.719, 1.789, 24.637], [0.22, 3.23, 23.111], [1.962, 4.67, 20.499], [0.365, 7.233, 19.36], [1.966, 4.641, 22.628], [8.878, 3.236, 19.198], [3.721, 8.479, 23.108], [1.97, 2.114, 22.819], [5.469, 7.366, 22.825], [1.966, 9.89, 22.624], [3.687, 7.371, 19.202], [8.969, 4.805, 20.461], [0.217, 9.848, 24.576], [0.22, 7.041, 24.637], [3.704, 8.722, 20.92], [1.898, 3.12, 19.087], [0.22, 8.478, 23.107], [3.37, 0.732, 20.449], [7.219, 3.234, 23.114], [0.091, 2.108, 19.249], [7.22, 7.042, 24.639], [3.72, 3.23, 23.111], [9.5, 5.81, 18.74], [7.113, 2.101, 19.293], [0.221, 1.79, 24.636], [8.968, 5.895, 24.214], [5.471, 2.116, 22.825], [5.471, 3.427, 19.065], [10.205, 9.662, 17.436], [5.47, 5.894, 24.215], [8.969, 2.118, 22.823], [0.218, 4.599, 24.582], [7.362, 7.041, 17.265], [3.795, 2.178, 19.123], [5.458, 0.858, 19.15], [1.969, 7.364, 22.821], [3.719, 3.521, 20.965], [7.218, 8.483, 23.111], [8.822, 1.856, 13.245], [9.197, 3.267, 12.127], [0.093, 2.894, 14.227], [5.112, 1.987, 16.211], [3.046, 7.516, 16.217], [1.222, 9.53, 15.761], [0.232, 5.939, 20.89], [7.325, 4.456, 17.25], [0.177, 3.73, 15.763], [8.428, 1.465, 16.526], [7.17, 6.003, 20.132], [5.496, 8.432, 19.056], [9.078, 6.433, 17.037], [4.996, 3.895, 16.129], [2.333, 8.445, 14.998], [3.914, 6.041, 20.637], [9.006, 8.638, 18.991], [1.649, 7.388, 13.605], [4.941, 6.006, 18.01], [7.222, 7.611, 19.095], [8.876, 0.754, 18.711], [5.965, 5.279, 16.674], [6.281, 5.78, 14.855], [9.654, 5.232, 15.758], [9.875, 0.555, 13.206], [4.879, 1.263, 14.548]]}, "structure_after_r2SCAN": {"cell_angstrom": [10.5, 10.5, 30.0], "elements": "O Si O O O O O O O O O O O Si Si Si O O Si Si O O O O Si Si O Si Si O Si O Si O O O O Si O Si Si O O O Si O O O O O Si O O O O O O O Si O Si O Si O O Si Si Si Si O O O Hf O O Hf Hf O O O O O O O O O O O O Hf O O O Hf O Hf O O O O O O Hf O Hf O O Hf Hf Hf O O Hf O O O Hf Hf O O O O Hf O Hf Hf O Hf O Hf O Hf O O Hf Hf O O O Hf O O O Hf Mo O O Ga O O O O Mo Ga O O Ga O Mo O O O O Ga O Mo O O O O", "tags": "01100111000100001100110111110001100100111000001010010110000111100011001111121122222111212221111211212221112211212222112211212122112221122211121211111111111111111111111111", "positions_angstrom": [[9.02, 7.674, 6.242], [8.154, 7.687, 12.286], [3.414, 7.496, 10.805], [6.569, 7.898, 8.852], [5.704, 0.952, 7.894], [3.45, 9.168, 14.103], [7.414, 6.344, 12.79], [2.63, 1.51, 10.114], [7.184, 9.766, 6.304], [5.627, 4.313, 5.676], [6.888, 3.154, 7.561], [1.253, 2.922, 11.693], [9.786, 10.264, 6.202], [10.114, 6.482, 6.58], [3.222, 9.884, 6.522], [6.782, 3.162, 5.932], [9.653, 7.606, 12.894], [1.234, 3.682, 16.228], [4.653, 4.762, 6.942], [9.652, 3.538, 6.217], [5.78, 6.332, 10.584], [0.894, 7.182, 10.901], [3.261, 10.345, 8.074], [5.645, 2.842, 9.968], [6.086, 5.53, 13.243], [2.06, 7.829, 9.96], [1.849, 9.438, 9.915], [0.44, 6.77, 12.399], [9.175, 4.836, 8.839], [6.327, 1.685, 5.442], [5.993, 0.391, 6.37], [6.998, 10.014, 10.301], [3.96, 0.038, 13.315], [0.166, 2.249, 6.075], [3.303, 5.57, 6.517], [0.181, 5.18, 12.494], [5.41, 5.811, 7.908], [2.508, 6.942, 6.934], [4.938, 10.108, 12.066], [4.936, 3.584, 11.256], [7.726, 8.784, 9.532], [2.224, 7.022, 8.527], [3.272, 8.268, 6.442], [9.987, 6.098, 8.172], [8.67, 9.215, 6.733], [1.891, 0.118, 5.901], [8.405, 7.84, 10.674], [4.352, 3.371, 7.778], [7.139, 1.097, 12.326], [10.084, 5.055, 5.77], [0.534, 0.724, 6.604], [10.01, 4.379, 10.132], [1.067, 7.062, 6.223], [2.56, 0.66, 12.692], [6.016, 4.152, 12.335], [8.748, 9.251, 8.354], [8.274, 3.358, 5.361], [9.363, 3.619, 7.8], [5.638, 2.512, 8.367], [3.961, 2.578, 12.031], [6.541, 10.155, 11.854], [4.709, 6.359, 12.859], [-0.059, 3.868, 11.592], [4.597, 10.316, 5.802], [0.81, 0.624, 8.234], [6.348, 6.304, 9.108], [2.527, 1.936, 11.687], [4.33, 6.29, 11.282], [2.168, 0.381, 9.124], [7.698, 5.417, 9.103], [7.253, 8.968, 12.714], [3.876, 4.787, 10.841], [8.434, 9.167, 20.325], [-0.279, 2.544, 20.735], [6.753, 7.785, 20.682], [1.461, -0.322, 23.987], [1.33, 9.114, 20.238], [-0.37, -0.146, 20.616], [3.21, 6.077, 24.418], [3.21, 8.884, 24.359], [6.709, 8.886, 24.367], [6.712, 0.827, 24.417], [3.211, 3.635, 24.364], [6.774, -0.187, 20.554], [6.663, 2.591, 20.779], [6.442, 1.087, 16.932], [8.451, 3.681, 22.411], [0.598, -0.503, 18.358], [8.459, 6.403, 22.603], [8.46, -0.319, 23.989], [4.959, 8.929, 22.406], [8.094, 1.742, 14.792], [-0.275, 7.745, 20.75], [4.912, 9.08, 20.272], [9.758, 1.687, 16.875], [1.461, 4.929, 23.991], [8.725, 9.563, 15.87], [3.325, 0.995, 16.946], [8.45, 8.93, 22.405], [1.496, 7.669, 18.775], [6.708, 3.637, 24.372], [4.96, 3.681, 22.41], [4.962, -0.32, 23.991], [10.03, 6.835, 16.946], [4.998, 3.866, 20.328], [1.509, 5.15, 18.793], [3.21, 0.825, 24.417], [-0.289, 2.266, 22.891], [1.487, 3.764, 20.29], [-0.127, 6.342, 19.169], [1.458, 3.677, 22.409], [8.397, 2.361, 18.993], [3.212, 7.515, 22.888], [1.461, 1.15, 22.6], [4.961, 6.402, 22.606], [1.458, 8.926, 22.404], [3.171, 6.478, 19.03], [8.466, 3.909, 20.257], [-0.292, 8.885, 24.357], [-0.289, 6.077, 24.417], [3.175, 7.776, 20.722], [1.437, 2.222, 18.89], [-0.289, 7.514, 22.887], [2.966, -0.245, 20.203], [6.711, 2.27, 22.894], [-0.371, 1.237, 19.078], [6.712, 6.079, 24.42], [3.211, 2.266, 22.891], [8.957, 4.983, 18.546], [6.638, 1.212, 19.084], [-0.288, 0.826, 24.416], [8.459, 4.931, 23.994], [4.963, 1.153, 22.605], [4.971, 2.52, 18.827], [9.831, 8.828, 17.246], [4.962, 4.93, 23.995], [8.461, 1.154, 22.603], [-0.291, 3.635, 24.362], [6.866, 6.313, 17.186], [3.324, 1.267, 18.87], [5.0, -0.037, 18.854], [1.46, 6.4, 22.602], [3.239, 2.557, 20.737], [6.71, 7.52, 22.891], [8.746, 1.568, 13.143], [9.127, 3.026, 12.055], [0.005, 2.405, 14.097], [4.81, 1.437, 16.052], [3.06, 7.078, 16.084], [0.999, 8.879, 15.715], [-0.265, 5.014, 20.673], [6.847, 3.716, 17.17], [-0.238, 3.065, 15.723], [8.119, 0.671, 16.382], [6.652, 5.084, 19.981], [4.959, 7.577, 18.882], [8.569, 5.696, 16.873], [4.626, 3.315, 15.825], [2.277, 8.04, 14.922], [3.386, 5.091, 20.44], [8.62, 7.807, 18.782], [1.614, 7.051, 13.512], [4.484, 5.164, 17.915], [6.685, 6.74, 19.026], [8.45, -0.101, 18.476], [5.578, 4.63, 16.55], [6.104, 5.32, 14.828], [9.071, 4.422, 15.629], [9.67, 0.196, 12.879], [4.829, 0.867, 14.336]]}, "run_times": ["melt and quench of 2 cells with the learned potential PET-MAD, 64 runs (170 atoms): 2,516 to 6,238 s each on 4 vCPUs (AMD EPYC, Intel Xeon).", "r²SCAN relaxation, 128 runs (170 atoms): 104 to 777 s each on 16 vCPUs (AMD EPYC, Intel Xeon).", "HSE06 single point, 4 runs (170 atoms): 717 to 987 s each on 16 vCPUs (AMD EPYC, Intel Xeon)."]}